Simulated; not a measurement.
{"formula": "Rb2KHoF6", "space_group": "Fm-3m", "property": "dielectric response", "method": {"name": "r²SCAN perturbation theory, at 0 K", "program": "our DFT code", "known_error": "In our tests against measurements, in r²SCAN, electronic permittivities of main-group and closed-shell compounds were typically 4% too high (65 crystals), but no tested crystal had 4f in the core without being an oxide."}, "notes": ["The indices and the reflectance, at normal incidence, hold well below the gap and above the vibrations, and the polarisability is by Clausius and Mossotti's relation.", "Tensors have x along a and y in the plane of a and b, and a Born tensor is that of the atom at its site's listed position, with a row for each direction of the field.", "The listed frequencies are harmonic, at Γ and transverse, with each degenerate set given once, and a negative one is imaginary. Stability away from Γ wasn't calculated.", "The remaining notes are on the crystal's structure and ground state.", "Ho is calculated as trivalent, with its 4f electrons held in the core, so their moment and levels are left out. Its PAW file is pslibrary's, regenerated with an added f projector that was set by agreement with VASP.", "The gap in r²SCAN is usually too narrow, but the 4f levels that are left out, above all Pr's and Tb's, can really lie inside a wide gap, and make the real one narrower still."], "structure": {"cell": {"a": 9.293}, "sites": [["Rb", "8c", 0.25, 0.25, 0.25], ["K", "4a", 0, 0, 0], ["Ho", "4b", 0.5, 0.5, 0.5], ["F", "24e", 0.2694, 0, 0]], "relaxed_in": "r²SCAN", "starting_structure": "a calculated one from the Open Quantum Materials Database"}, "values": {"static_permittivity": null, "electronic_permittivity": 1.98, "ionic_permittivity": null, "refractive_index": 1.41, "principal_refractive_indices": [1.408, 1.408, 1.408], "birefringence": 0.0, "reflectance_below_the_gap": 0.029, "electronic_polarisability_Å3_per_formula_unit": 11.8, "static_permittivity_tensor": null, "electronic_permittivity_tensor": [[1.98, 0, 0], [0, 1.98, 0], [0, 0, 1.98]], "born_charges_e": [{"site": "Rb", "mean": 1.2}, {"site": "K", "mean": 1.21}, {"site": "Ho", "mean": 3.36}, {"site": "F", "mean": -1.16, "tensor": [[-1.7, 0, 0], [0, -0.89, 0], [0, 0, -0.89]]}], "infrared_active_frequencies_cm-1": [-28, 134, 198, 418], "permittivity_that_each_adds": null, "other_optical_frequencies_cm-1": [-90, 17, 41, 183, 430, 518], "highest_polar_longitudinal_frequency_cm-1": 476}, "ground_state": {"method": "r²SCAN", "program": "our DFT code", "energy_above_hull_meV_per_atom": 29, "magnetic_order_without_4f_moments": "none"}, "notes_on_the_results": {"notes": ["The static permittivity is too unsure to count as a result. A vibration at Γ is imaginary, at 90i cm⁻¹, so in r²SCAN the crystal would distort, unless zero-point motion or heat holds it. The ions' response holds only at a minimum. Moving the atoms along the vibration at 90i cm⁻¹ would lower the space group to I4/m, R-3 or C2/m, or further, depending on how its components are combined. From the electrons and the real vibrations alone, the static permittivity would be 4.07. That leaves out a polar vibration that came out imaginary or at zero, so a real crystal's value may be far higher for a field along that vibration's dipole.", "The lowest optical vibration's kinetic energy is 100% F, and the highest one's 100% F.", "The structure's symmetry forbids piezoelectricity.", "The remaining notes are on the crystal's structure and ground state.", "The crystal lies 29 meV per atom above another structure of this formula, one built by analogy with a form of Rb₂KYF₆, in space group P2_1/c."]}, "run_times": {"this_property": ["Our DFT code, r²SCAN DFPT Γ-point phonons, permittivity and Born charges with their ground state (10 atoms, 4×4×4 k-mesh): 57 s on 16 vCPUs (Intel Xeon)."]}}